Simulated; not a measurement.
{"formula": "BaNi5Si2", "space_group": "Immm", "property": "electric field gradients and quadrupole couplings", "method": {"name": "r²SCAN", "program": "our DFT code", "known_error": "In our tests on 74 crystals, 83 quadrupole couplings of various elements lay typically 10% from the measured ones, and within 25% four times in five, though small ones can be far off."}, "notes": ["The gradients are for atoms at rest. Vzz is the tensor's principal value of largest size. A coupling is the size of eQVzz/h, for the isotope's tabulated quadrupole moment Q (Stone, IAEA, INDC(NDS)-0833, 2021). A site's number counts its element's sites in the structure's order."], "caution": "Some of these results are doubtful; see the notes after them.", "values": {"sites": {"Ba": {"Vzz_1e21_V_per_m2": -14.9, "asymmetry": 0.84, "Vzz_axis": "along c", "isotope": "137Ba", "quadrupole_coupling_size_MHz": 85.2, "highest_NQR_line_MHz": 47.3}, "Ni1": {"Vzz_1e21_V_per_m2": -0.17, "asymmetry": 0.11, "isotope": "61Ni", "quadrupole_coupling_size_MHz": 0.678, "highest_NQR_line_MHz": 0.339}, "Ni2": {"Vzz_1e21_V_per_m2": -1.83, "asymmetry": 0.26, "isotope": "61Ni", "quadrupole_coupling_size_MHz": 7.19, "highest_NQR_line_MHz": 3.63}, "Si": {"Vzz_1e21_V_per_m2": 0.77, "asymmetry": 0.49}}}, "structure": {"cell": {"a": 3.688, "b": 6.575, "c": 9.887}, "sites": [["Ba", "2a", 0, 0, 0], ["Ni", "2d", 0.5, 0, 0.5], ["Ni", "8l", 0, 0.1853, 0.3312], ["Si", "4j", 0.5, 0, 0.273]], "relaxed_in": "r²SCAN", "starting_structure": "a guess, made by putting other elements into a known structure and scaling its cell"}, "ground_state": {"method": "r²SCAN", "program": "our DFT code", "energy_above_hull_meV_per_atom": 136, "magnetic_order": "none"}, "notes_on_the_results": {"notes": ["The gradient at Ni1 and Ni2 is less sure than the known error says. In our repeats of gradients over 0.3 × 10²¹ V/m² that passed our other checks, our DFT code's and VASP's sizes differed by over a quarter at 17 of 48 sites of Ni and 12 of 44 of Ir, against 4% of all others.", "At Ni1, Ni2 and Si, a coarser mesh of k-points may change the gradient by up to a quarter, or by 0.04 × 10²¹ V/m² where it is small.", "Where the asymmetry is near 1, Vzz's sign and axis say little."]}, "run_times": {"this_property": ["Our DFT code, r²SCAN single point with electric field gradients, 2 runs (8 atoms): 18 s (1,728 k-points) and 28 s (3,600 k-points) on 16 vCPUs (AMD EPYC)."]}}